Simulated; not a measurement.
{"material": "amorphous SiO₂/largely crystalline HfO₂ with an oxide layer of 75% Al and 25% Lu", "family": "dipole layers between amorphous silica and largely crystalline hafnia", "design": {"dopant": "Al", "codopant": "Lu", "share": 25}, "added_cations_1e14_per_cm2": {"Al": 5.44, "Lu": 1.81}, "method": "Learned potentials made this structure. NEP89 quenched the two films, and PET-MAD relaxed them, and then, with every mass set to 25 u, melted the middle of the stack at 5000 K, held it at 3200 K for 4.5 ps, cooled it to 1400 K in 9 ps and then to 100 K, and relaxed it. r²SCAN at 500 eV (PAW, Γ point, dipole correction) then relaxed it for up to 12 steps, towards 0.12 eV/Å. Atoms tagged 0 stayed where the potentials put them, and those tagged 2 moved as one body. The undoped stacks' and crystalline oxides' values were calculated beforehand in the DFT code, with the same PAW files. A threshold shift is the vacuum step of a blank, which is the same stack with a layer of HfO₂, less this stack's.", "check_against_measurements": "This method missed its check: for six elements, differences between mean shifts were 0.32 V off, where 0.25 was allowed and predicting no change gives 0.44. That supports a large change's direction, and not its size. The other quantities are unchecked. Measured with Al alone, in other stacks: +40 mV for each 10¹⁴/cm² (Suarez-Segovia et al., IEEE Electron Device Letters), and +0.12 V for 0.56 nm of its oxide (Zheng et al., IEEE Transactions on Electron Devices, 2022). No measured shift was compared for Lu.", "limits": "There is no silicon channel, gate metal or fixed charge, and the layer was put at the interface by hand. The potentials have no explicit long-range electrostatics. PET-MAD's energies favour large dipoles more than r²SCAN's do, so it probably exaggerates differences between layers. The slab's free faces can set its gap. The melt's height is fixed by an assumed volume for each oxide, which the added thickness mostly repeats.", "note": "This is one small glass. Its step scatters from glass to glass by 0.6 to 1.2 V, depending on the layer, so only the mean of many is a prediction. A state's shares are as the DFT code divides it among the atoms, and another division would give other shares.", "zero_of_the_shifts": "The blank only adds HfO₂ to HfO₂, which should shift nothing, yet its vacuum step lies 0.26 ± 0.05 V from that of the stack with no layer, for an unknown cause. So the zero of these shifts is unsure by about that much, and those from the blank were mostly more negative than the measured ones. This layer's mean shift is negative from the blank and positive from the stack with no layer, so the calculation doesn't show which way it moves a threshold.", "threshold_shift_of_all_cells_V": {"mean": -0.041, "standard_error": 0.077, "cells": 127, "mean_from_the_stack_with_no_layer": 0.223}, "r2SCAN": {"vacuum_step_hafnia_less_silica_eV": -1.768, "slab_gap_eV": 3.692, "highest_filled_state_shares": {"O": 0.95, "Si": 0.03, "Hf": 0.0, "Lu": 0.02, "Al": 0.01}, "lowest_empty_state_shares": {"O": 0.39, "Si": 0.0, "Hf": 0.61, "Lu": 0.0, "Al": 0.0}, "threshold_shift_V": 0.108, "largest_force_left_eV_per_angstrom": 0.065, "dopants": {"Al": {"effective_coordination_number": 4.34, "oxygen_bond_angstrom": 1.815, "share_of_its_oxygens_on_Si": 0.45, "share_of_its_oxygens_on_Hf": 0.55}, "Lu": {"effective_coordination_number": 4.01, "oxygen_bond_angstrom": 2.15, "share_of_its_oxygens_on_Si": 0.75, "share_of_its_oxygens_on_Hf": 0.12}}, "Si_O_Si_bridges": 41, "oxygens_on_one_Si": 15, "O_O_bonds": 0}, "structure_from_the_learned_potentials": {"cell_angstrom": [10.5, 10.5, 29.0], "elements": "O O O O O O Si O O O O Si O Si O O O O O O Si Si O O O Si O O Si Si O O Si O O O Si Si O O O Si O Si O Si O O O O O Si Si Si O O Si Si O Si O Si O Si O O O Si O O O Si O Hf Hf O O Hf O Hf Hf O O Hf O O Hf O O O O O Hf Hf Hf O O O O O O Hf O Hf O O O Hf O Hf O Hf Hf Hf O O Hf O O O O O O Hf O O O O O O O O Hf O O O Hf Hf O O Hf Hf O O Lu O Al O O O O Lu Al O O O Al Al O Al O O O Al", "tags": "01110010100100101010101110010100001011001011010001100111001001001101110112221122112222222111111122212222122211122111112121111222112112212122211111111111111111111111", "positions_angstrom": [[5.513, 0.102, 5.796], [9.447, 0.64, 9.959], [9.374, 3.506, 13.21], [8.965, 9.149, 11.48], [1.048, 9.253, 6.56], [4.401, 6.578, 8.684], [4.415, 3.432, 9.988], [0.268, 1.223, 5.755], [5.193, 0.482, 12.831], [9.171, 1.807, 7.741], [7.974, 6.078, 5.627], [2.437, 2.624, 14.572], [6.774, 4.021, 6.605], [9.333, 6.546, 8.369], [5.792, 3.433, 16.244], [2.059, 8.61, 8.874], [7.718, 1.059, 11.979], [5.366, 3.629, 8.687], [9.333, 6.984, 9.965], [2.837, 3.448, 9.247], [4.98, 7.761, 9.632], [8.251, 4.642, 6.406], [6.021, 7.037, 10.602], [5.742, 6.262, 13.022], [4.638, 4.731, 11.151], [6.03, 10.327, 8.81], [4.247, 4.987, 6.642], [6.219, 10.484, 10.366], [10.263, 1.562, 8.894], [2.311, 9.015, 10.387], [8.074, 7.434, 7.814], [4.642, 2.486, 6.388], [9.298, 1.867, 6.121], [9.106, 3.44, 5.684], [10.486, 0.501, 12.422], [2.879, 0.58, 6.295], [6.06, 1.026, 11.601], [10.077, 3.613, 14.628], [4.71, 0.629, 8.27], [7.489, 8.835, 5.7], [2.379, 1.686, 13.077], [4.408, 0.924, 6.68], [1.042, 8.296, 11.191], [1.63, 0.429, 12.438], [7.22, 0.104, 7.757], [6.061, 5.718, 11.536], [5.75, 8.758, 8.573], [9.016, 5.047, 7.795], [2.831, 7.26, 6.739], [2.136, 3.788, 11.665], [2.168, 0.049, 10.915], [1.318, 0.357, 6.676], [1.547, 7.996, 7.466], [1.493, 3.84, 10.194], [2.837, 6.362, 12.833], [0.528, 5.112, 10.184], [7.268, 7.373, 6.381], [4.265, 6.544, 7.062], [6.37, 7.828, 15.294], [5.257, 3.793, 7.074], [1.049, 0.831, 8.212], [6.051, 6.38, 14.629], [5.643, 7.14, 6.42], [7.098, 10.354, 6.145], [5.162, 2.262, 10.896], [3.838, 8.48, 10.581], [0.276, 7.023, 7.749], [9.11, 0.286, 11.5], [7.403, 4.925, 11.308], [0.37, 2.698, 9.835], [8.124, 0.929, 5.483], [9.919, 7.866, 11.218], [7.496, 9.399, 17.812], [0.423, 1.766, 23.086], [0.424, 7.021, 23.084], [5.676, 2.919, 23.508], [2.238, 1.808, 19.587], [5.81, 3.222, 18.359], [9.177, 8.17, 23.509], [9.174, 9.606, 21.98], [2.195, 8.608, 18.055], [0.398, 9.868, 17.838], [2.168, 8.168, 23.51], [7.423, 7.022, 23.089], [7.423, 0.516, 21.5], [3.922, 0.516, 21.498], [2.173, 4.355, 21.988], [5.674, 8.17, 23.517], [9.174, 5.728, 23.458], [5.774, 4.691, 19.818], [5.627, 1.866, 19.812], [9.104, 7.178, 19.549], [5.724, 8.748, 16.888], [0.12, 6.362, 16.239], [7.132, 0.421, 19.254], [9.132, 10.177, 19.754], [7.427, 3.243, 21.693], [3.923, 5.768, 21.502], [0.426, 5.759, 21.505], [6.131, 7.072, 18.722], [0.425, 3.233, 21.695], [3.923, 7.019, 23.089], [5.67, 0.478, 23.454], [2.172, 9.604, 21.979], [2.579, 3.541, 16.161], [0.423, 8.483, 21.686], [2.176, 5.726, 23.459], [5.675, 4.359, 21.983], [4.732, 5.884, 15.399], [3.988, 0.657, 19.383], [0.375, 4.83, 17.703], [5.673, 9.607, 21.985], [9.177, 4.357, 21.987], [7.562, 5.894, 19.411], [4.039, 7.836, 17.672], [9.266, 4.508, 19.765], [2.087, 3.309, 18.174], [5.545, 9.768, 19.921], [2.171, 2.915, 23.516], [3.982, 2.235, 17.871], [3.924, 3.242, 21.698], [4.032, 4.778, 17.853], [2.021, 4.51, 19.801], [4.262, 6.264, 19.144], [3.426, 1.41, 15.161], [9.172, 0.476, 23.453], [3.924, 8.49, 21.7], [0.423, 0.509, 21.501], [9.012, 7.422, 16.533], [7.772, 2.243, 18.428], [7.422, 5.769, 21.505], [5.596, 0.373, 17.652], [9.304, 8.611, 18.103], [9.174, 2.918, 23.513], [5.672, 5.728, 23.457], [0.554, 7.379, 18.048], [7.424, 1.772, 23.082], [0.547, 5.935, 19.46], [7.422, 8.49, 21.698], [2.172, 0.474, 23.451], [3.922, 1.768, 23.084], [0.548, 0.654, 19.381], [2.161, 9.743, 19.844], [1.481, 7.623, 15.645], [9.447, 4.938, 11.717], [2.422, 7.051, 19.488], [9.188, 3.448, 18.117], [3.061, 10.392, 17.628], [0.134, 2.354, 18.319], [4.674, 9.883, 15.495], [7.638, 4.649, 17.756], [1.521, 7.623, 13.492], [7.402, 4.198, 16.002], [2.387, 9.723, 13.371], [3.515, 3.805, 14.028], [0.191, 5.136, 14.704], [3.948, 0.081, 13.991], [4.173, 4.351, 15.902], [9.031, 3.442, 15.973], [3.268, 4.758, 12.537], [7.337, 5.423, 14.845], [0.803, 2.562, 14.795], [9.987, 6.9, 12.516], [4.197, 0.786, 16.614]]}, "structure_after_r2SCAN": {"cell_angstrom": [10.5, 10.5, 29.0], "elements": "O O O O O O Si O O O O Si O Si O O O O O O Si Si O O O Si O O Si Si O O Si O O O Si Si O O O Si O Si O Si O O O O O Si Si Si O O Si Si O Si O Si O Si O O O Si O O O Si O Hf Hf O O Hf O Hf Hf O O Hf O O Hf O O O O O Hf Hf Hf O O O O O O Hf O Hf O O O Hf O Hf O Hf Hf Hf O O Hf O O O O O O Hf O O O O O O O O Hf O O O Hf Hf O O Hf Hf O O Lu O Al O O O O Lu Al O O O Al Al O Al O O O Al", "tags": "01110010100100101010101110010100001011001011010001100111001001001101110112221122112222222111111122212222122211122111112121111222112112212122211111111111111111111111", "positions_angstrom": [[5.513, 0.102, 5.796], [9.45, 0.626, 9.947], [9.396, 3.198, 12.951], [8.976, 9.123, 11.48], [1.048, 9.253, 6.56], [4.401, 6.578, 8.684], [4.413, 3.395, 9.962], [0.268, 1.223, 5.755], [5.228, 0.399, 12.76], [9.171, 1.807, 7.741], [7.974, 6.078, 5.627], [2.464, 2.442, 14.397], [6.774, 4.021, 6.605], [9.333, 6.546, 8.369], [5.774, 3.073, 15.99], [2.059, 8.61, 8.874], [7.731, 1.035, 11.975], [5.366, 3.629, 8.687], [9.319, 6.982, 9.961], [2.837, 3.448, 9.247], [5.003, 7.746, 9.625], [8.251, 4.642, 6.406], [6.054, 6.994, 10.568], [5.726, 6.099, 12.933], [4.634, 4.693, 11.09], [6.03, 10.327, 8.81], [4.247, 4.987, 6.642], [6.267, 10.467, 10.35], [10.263, 1.562, 8.894], [2.327, 8.969, 10.375], [8.074, 7.434, 7.814], [4.642, 2.486, 6.388], [9.298, 1.867, 6.121], [9.106, 3.44, 5.684], [10.497, 0.453, 12.38], [2.879, 0.58, 6.295], [6.09, 1.007, 11.569], [10.064, 3.279, 14.388], [4.71, 0.629, 8.27], [7.489, 8.835, 5.7], [2.418, 1.644, 12.866], [4.408, 0.924, 6.68], [1.051, 8.253, 11.178], [1.623, 0.384, 12.322], [7.22, 0.104, 7.757], [6.083, 5.633, 11.438], [5.75, 8.758, 8.573], [9.016, 5.047, 7.795], [2.831, 7.26, 6.739], [2.067, 3.857, 11.652], [2.155, 0.016, 10.815], [1.318, 0.357, 6.676], [1.547, 7.996, 7.466], [1.485, 3.856, 10.156], [2.886, 6.326, 12.847], [0.533, 5.134, 10.078], [7.268, 7.373, 6.381], [4.265, 6.544, 7.062], [6.477, 7.574, 15.125], [5.257, 3.793, 7.074], [1.049, 0.831, 8.212], [6.12, 6.122, 14.509], [5.643, 7.14, 6.42], [7.098, 10.354, 6.145], [5.174, 2.235, 10.876], [3.854, 8.444, 10.592], [0.276, 7.023, 7.749], [9.111, 0.262, 11.48], [7.431, 4.845, 11.218], [0.364, 2.698, 9.843], [8.124, 0.929, 5.483], [9.917, 7.838, 11.209], [7.462, 9.026, 17.571], [0.385, 1.305, 22.809], [0.385, 6.56, 22.807], [5.638, 2.458, 23.23], [2.2, 1.378, 19.336], [5.777, 2.803, 18.102], [9.139, 7.709, 23.232], [9.136, 9.145, 21.703], [2.157, 8.167, 17.675], [0.34, 9.471, 17.533], [2.13, 7.707, 23.233], [7.385, 6.561, 22.812], [7.384, 0.056, 21.222], [3.884, 0.055, 21.22], [2.135, 3.894, 21.71], [5.636, 7.709, 23.239], [9.136, 5.267, 23.18], [5.758, 4.258, 19.562], [5.587, 1.447, 19.559], [9.046, 6.749, 19.282], [5.688, 8.427, 16.678], [0.134, 6.014, 16.025], [7.106, 0.026, 19.006], [9.111, 9.746, 19.495], [7.388, 2.782, 21.416], [3.885, 5.307, 21.225], [0.388, 5.298, 21.227], [6.136, 6.668, 18.476], [0.387, 2.772, 21.418], [3.884, 6.558, 22.811], [5.632, 0.018, 23.177], [2.134, 9.142, 21.702], [2.57, 3.297, 15.962], [0.385, 8.022, 21.409], [2.138, 5.265, 23.182], [5.637, 3.898, 21.706], [4.839, 5.625, 15.338], [3.942, 0.221, 19.126], [0.289, 4.441, 17.444], [5.635, 9.146, 21.708], [9.139, 3.896, 21.709], [7.529, 5.457, 19.152], [4.042, 7.466, 17.452], [9.229, 4.058, 19.506], [2.034, 2.884, 17.94], [5.514, 9.335, 19.634], [2.133, 2.454, 23.238], [3.932, 1.849, 17.635], [3.886, 2.78, 21.421], [4.062, 4.397, 17.628], [1.968, 4.072, 19.536], [4.259, 5.882, 18.896], [3.429, 1.179, 14.959], [9.134, 0.015, 23.176], [3.886, 8.029, 21.422], [0.384, 0.048, 21.224], [9.051, 7.09, 16.212], [7.744, 1.831, 18.164], [7.384, 5.308, 21.228], [5.559, 0.02, 17.399], [9.259, 8.219, 17.846], [9.136, 2.457, 23.235], [5.633, 5.267, 23.18], [0.478, 6.997, 17.856], [7.386, 1.312, 22.805], [0.504, 5.519, 19.205], [7.384, 8.029, 21.421], [2.134, 0.013, 23.174], [3.884, 1.308, 22.806], [0.529, 0.209, 19.1], [2.107, 9.302, 19.558], [1.558, 7.348, 15.602], [9.49, 4.856, 11.669], [2.388, 6.597, 19.153], [9.163, 3.041, 17.845], [3.009, 10.001, 17.355], [0.107, 1.94, 18.05], [4.62, 9.552, 15.254], [7.633, 4.24, 17.487], [1.522, 7.572, 13.425], [7.383, 3.818, 15.738], [2.369, 9.653, 13.239], [3.568, 3.654, 13.9], [0.14, 4.825, 14.463], [3.974, -0.13, 13.811], [4.201, 4.079, 15.723], [9.0, 3.046, 15.693], [3.298, 4.725, 12.494], [7.369, 5.104, 14.637], [0.823, 2.288, 14.624], [10.012, 6.854, 12.497], [4.147, 0.444, 16.381]]}, "run_times": ["melt and quench of 2 cells with the learned potential PET-MAD, 64 runs (164 atoms): 2,126 to 6,002 s each on 4 vCPUs (AMD EPYC, Intel Xeon).", "r²SCAN relaxation, 128 runs (164 atoms): 113 to 1,000 s each on 16 vCPUs (AMD EPYC, Intel Xeon).", "HSE06 single point, 4 runs (164 atoms): 379 to 558 s each on 16 vCPUs (AMD EPYC)."]}